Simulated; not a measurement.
{"formula": "DyCl3", "space_group": "Cmcm", "property": "band gap", "method": {"name": "HSE06, without phonons or spin–orbit coupling", "program": "our DFT code", "known_error": "In our tests on ten ionic halides to which it gave 4 to 6 eV, HSE06 was 1.1 to 2.6 eV narrower than the measured band gap."}, "notes": ["Real 4f levels can lie within the gap, and absorb light below it.", "Coordinates of k are in the reciprocal axes of the conventional cell.", "The remaining notes are on the crystal's structure and ground state.", "Dy is calculated as trivalent, with its 4f electrons held in the core, so their moment and levels are left out. Its PAW file is pslibrary's, regenerated with an added f projector that was set by agreement with VASP."], "structure": {"cell": {"a": 3.781, "b": 11.759, "c": 8.444}, "sites": [["Dy", "4c", 0, 0.2427, 0.25], ["Cl", "4c", 0, 0.5848, 0.25], ["Cl", "8f", 0, 0.1477, 0.5664]], "relaxed_in": "r²SCAN+rVV10", "starting_structure": "a measured one from the Crystallography Open Database"}, "values": {"band_gap_eV": 4.8, "gap_type": "indirect", "valence_top_at": "Γ", "conduction_bottom_at": "zone-boundary point k = (0, 1, 0)", "least_direct_gap_eV": 4.96, "least_direct_gap_at": "zone-boundary point k = (0, 1, 0)"}, "ground_state": {"method": "r²SCAN+rVV10", "program": "our DFT code", "energy_above_hull_meV_per_atom": 0, "band_gap_eV": 3.97, "magnetic_order_without_4f_moments": "none"}, "run_times": {"this_property": ["Our DFT code, HSE06 single point with band energies (8 atoms, 45 k-points, bands at 3 k-points): 35 s on 16 vCPUs (AMD EPYC)."]}}